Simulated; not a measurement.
{"formula": "Gd4C2Br3", "space_group": "Pnma", "property": "magnetic ordering temperature, exchange couplings and magnons", "method": {"name": "r²SCAN linear response, with a classical Monte Carlo", "program": "The DFT code and UppASD 6.0.2", "known_error": "Our tests had too few crystals with such spins to give its error, but a weak ferromagnet's temperature can be over ten times too high."}, "notes": ["These values belong to the calculated collinear order, which may well not be the real one, and another order would have others.", "The spins are turned slightly, with all the electrons free to relax, and the energy is mapped on E = −Σ J e·e over pairs of unit vectors, so a positive J favours parallel spins.", "The response is on a k-mesh of 120 points, with 372 empty bands and a smearing of 0.1 eV.", "The model leaves out anisotropy, which can hold a collinear order against a small gain.", "The Curie–Weiss temperature is much rougher than an ordering temperature, and can have the wrong sign where couplings compete.", "The spins' sizes are as the DFT code shares out the whole cell's spin among its atoms, which gives them much of what they induce around them.", "A coupling's neighbours are the number of such pairs that an atom of its first site has, on average.", "An element's sites are numbered as they come in the structure.", "The remaining notes are on the crystal's structure and ground state.", "Without a U, r²SCAN can turn an insulating oxide or halide with moments into a metal.", "r²SCAN can choose the wrong magnetic order in a metal."], "caution": "Some of these results are doubtful; see the notes after them.", "values": {"neel_temperature_K": null, "mean_field_temperature_K": null, "curie_weiss_temperature_K": 155, "model_keeps_the_order": false, "magnon_bandwidth_meV": null, "mean_spins_as_shares_of_the_whole_spin_μB": {"Gd1": 7.16, "Gd2": 7.26, "Gd3": 7.15, "Gd4": 7.16}, "chief_couplings": [{"pair": "Gd1–Gd4", "distance_Å": 3.33, "neighbours": 1, "spins": "parallel", "J_meV": 8.4}, {"pair": "Gd2–Gd3", "distance_Å": 3.39, "neighbours": 1, "spins": "parallel", "J_meV": 10.3}, {"pair": "Gd1–Gd2", "distance_Å": 3.5, "neighbours": 2, "spins": "parallel", "J_meV": 7.4}, {"pair": "Gd2–Gd4", "distance_Å": 3.53, "neighbours": 2, "spins": "parallel", "J_meV": 8.0}, {"pair": "Gd3–Gd4", "distance_Å": 3.64, "neighbours": 2, "spins": "parallel", "J_meV": 3.8}, {"pair": "Gd1–Gd3", "distance_Å": 3.69, "neighbours": 2, "spins": "parallel", "J_meV": 3.3}, {"pair": "Gd1–Gd3", "distance_Å": 9.87, "neighbours": 2, "spins": "parallel", "J_meV": -0.11}, {"pair": "Gd1–Gd3", "distance_Å": 9.87, "neighbours": 1, "spins": "opposed", "J_meV": 0.01}, {"pair": "Gd2–Gd2", "distance_Å": 3.74, "neighbours": 2, "spins": "parallel", "J_meV": 5.6}]}, "structure": {"cell": {"a": 10.9, "b": 3.737, "c": 20.598}, "sites": [["Gd", "4c", 0.1045, 0.25, 0.1704], ["Gd", "4c", 0.1291, 0.25, 0.7559], ["Gd", "4c", 0.1313, 0.25, 0.9206], ["Gd", "4c", 0.1363, 0.25, 0.3313], ["C", "4c", 0.3713, 0.25, 0.3447], ["C", "4c", 0.3807, 0.25, 0.749], ["Br", "4c", 0.3687, 0.25, 0.142], ["Br", "4c", 0.3699, 0.25, 0.5458], ["Br", "4c", 0.3848, 0.25, 0.9452]], "relaxed_in": "r²SCAN", "starting_structure": "a measured one from the Crystallography Open Database"}, "ground_state": {"method": "r²SCAN", "program": "dft", "energy_above_hull_meV_per_atom": 0, "magnetic_order": "antiferromagnetic", "kind_of_order_is_decided_in_this_method": false}, "notes_on_the_results": {"notes": ["An oxide or a halide without a gap is often a false metal, whose couplings can be far from the real crystal's.", "In this calculation it is a metal. The moments on C1 (0.21 μB) and C2 (0.22 μB) count as induced, and not as spins.", "All of one atom's couplings add up to: Gd1 +37.2, Gd2 +50.8, Gd3 +36.2, Gd4 +37.5 meV. In such a sum each counts as positive where it favours this order. The model fades them out between 7 and 14 Å, and each sum is of the faded ones, though the chief couplings are given whole. In the model, parallel spins lie 0.26 meV per spin above this order, with the structure held.", "Cooled in UppASD, the model ends in a spiral or canted state, 3.1 meV per spin below this order. That gain is 13.3% of the cooled state's energy. In that state the Gd1–Gd2 pairs at 3.88 Å that are parallel in this order have a mean cosine of +0.48, and the Gd2–Gd4 pairs at 3.88 Å that are parallel in this order have a mean cosine of +0.40.", "In a classical Monte Carlo (UppASD) the cooled state orders at 88 K, against 186 K in mean field. Since that state isn't the collinear order that was calculated, neither of its temperatures is given as a value. Couplings from small turns may not hold so far from the calculated order, so they suggest only that turning some spins would lower it.", "The remaining notes are on the crystal's structure and ground state.", "The magnetic order is undecided, since the lowest states are too close to rank with confidence."]}, "run_times": {"this_property": ["r²SCAN single point (36 atoms, 20 k-points, spin-polarised, light settings): 23 s on 16 vCPUs (AMD EPYC).", "r²SCAN single point with exchange couplings (36 atoms, 120 k-points, spin-polarised): 2.0 h on 32 vCPUs (AMD EPYC).", "UppASD, classical Heisenberg Monte Carlo temperature scan with the model's ground state (16 spins and 1,724 couplings per cell, supercells of some thousands of spins): 2.0 min on 16 vCPUs (Intel Xeon).", "Together these used 64 vCPU-hours."]}}